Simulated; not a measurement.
{"formula": "AgGaS2", "space_group": "I-42d", "property": "the gap and the moments in a hybrid functional", "method": {"name": "a hybrid functional, starting from the crystal as relaxed in r²SCAN", "program": "dft", "settings": {"hybrid": "r2SCAN0"}, "run_in": "r²SCAN0", "as_run": ["The DFT code calculated the crystal as relaxed in r²SCAN, with no atom moved, in r²SCAN0, which has 25% exact exchange at every range, with the rest of exchange and correlation from r²SCAN."], "in_general": "Bands and any moments are made self-consistent in the hybrid from the ground state's magnetic order, with atoms held and without spin–orbit coupling. The less a crystal screens, the more exact exchange it needs. In our tests against 125 nonmagnetic solids' measured gaps, HSE06 was mostly nearer where PBE0 gave under 5 eV, which averaged 0.5 too wide. PBE0 was nearer above. Beyond 6.5 eV both fell short. The DFT code gives the levels and the moments, and our own scripts find the band edges among them."}, "notes": ["The DFT code calculated the crystal as relaxed in r²SCAN, with no atom moved, in r²SCAN0, which has 25% exact exchange at every range, with the rest of exchange and correlation from r²SCAN."], "structure": {"cell": {"a": 5.758, "c": 10.384}, "sites": [["Ag", "4a", 0, 0, 0], ["Ga", "4b", 0, 0, 0.5], ["S", "8d", 0.2894, 0.25, 0.125]], "relaxed_in": "r²SCAN", "starting_structure": "a measured one from the Crystallography Open Database"}, "values": {"band_gap_by_r²SCAN0_in_eV": 3.22}, "notes_on_the_results": {"notes": ["Band gap (r²SCAN0): 3.22 eV, direct, at Γ. r²SCAN's own gap is 1.57 eV, and direct."]}, "run_times": {"this_calculation": ["r²SCAN0 single point with band energies (8 atoms, 75 k-points, bands at 3 k-points): 28 s on 16 vCPUs (AMD EPYC)."]}}